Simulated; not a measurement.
{"material": "amorphous Ta₅₅Zr₃₁Ti₁₄ oxide", "family": "optical oxide films and glasses", "design": {"base": "Ta", "second": "Zr", "second_percent": 31, "third": "Ti", "third_percent": 14, "fourth": null, "fourth_percent": 0}, "nominal_atomic_percent": {"O": 69.47, "Ta": 16.79, "Ti": 4.27, "Zr": 9.47}, "method": "One cell of this glass, which learned potentials quenched from the melt and DFT then relaxed. One cell's values scatter about the glass's. Springs kept the hot anions from pairing. So fast a quench leaves more disorder than a real glass has, and the composition may really crystallise or unmix. VASP then calculated the cells in r²SCAN+rVV10 at one k-point, without spin. A cell counts as relaxed if no force is over 0.15 eV/Å. A learned potential proposes how the ions follow a strain or a field, and directions in which it slides are pinned. That can leave one cell's modulus a fifth too high. The moduli are Voigt's averages, an upper bound. Neighbours are counted within 1.32 times the cation's usual distance to its three nearest anions, and their means are over the cations. The mean bond length averages each kind of bond's median. The formation energy is from the elements' crystals and molecules, whose runs had their own cutoff and k-meshes, with no correction. The electrons' responses are plain r²SCAN's. The spectrum is of independent electrons on a finer mesh, with the empty bands raised by HSE06's shift. Tauc's line is fitted where α is 30,000 to 200,000 per cm, and no gap is given where it ends well below the cells' lowest transitions. The index is at 633 nm, from ε∞ in a finite field, with that spectrum's dispersion.", "check_against_measurements": {"summary": "Against measurements on dense films and bulk glasses of oxides and oxynitrides, this method's mean error, and its root-mean-square error in a change, were: density 1% low and 5% (45 cases); Young's modulus 18% low and 21% (29 cases); index 1% high and 3% (34 cases); dielectric constant κ 3% low and 37% (76 cases); Tauc gap 13% low and 23% (31 cases, and 1 with no value). Over amorphous materials of all sorts, they were 1% high and 2% for 50 bond lengths, and 1% high and 13% for 53 coordination numbers. No formation energy or thermal conductivity was compared.", "properties": {"density": {"bar": "met", "least_change_taken_as_resolved": "12%"}, "Young's modulus": {"bar": "missed, with an error in a change of 21% (23% among films), against a bar of 11% and 64% for predicting no change", "least_change_taken_as_resolved": "26%"}, "refractive index": {"bar": "missed, with an error in a change of 4.1% among films, against a bar of 3.5% and 19% for predicting no change", "least_change_taken_as_resolved": "7%"}, "dielectric constant κ": {"bar": "missed, with an error in a change of 37% (45% among films), against a bar of 15% and 90% for predicting no change", "least_change_taken_as_resolved": "57%"}, "Tauc gap": {"bar": "missed, with an error in a change of 23%, against a bar of 9% and 39% for predicting no change", "least_change_taken_as_resolved": "26%"}, "mean bond length": {"bar": "missed, with an error in a change of 2.7% among films, against a bar of 2% and 22% for predicting no change", "least_change_taken_as_resolved": "4%"}, "mean coordination number": {"bar": "missed, with an error in a change of 13% (15% among films), against a bar of 10% and 69% for predicting no change", "least_change_taken_as_resolved": "17%"}}}, "known_limit": "In the comparison with measurements, five of nine films with much La or Zr had a calculated κ of 1.6 to 1.8 times the measured one, though two of LaLuO₃ had a third too little. So a rise in κ that comes from adding either may not be real.", "atoms_in_the_cell": {"O": 68, "Ta": 16, "Ti": 4, "Zr": 10}, "density_g_per_cm3": 6.349, "youngs_modulus_gpa": 100.647, "mean_coordination": 5.733, "mean_bond_length_angstrom": 2.006, "formation_energy_ev_per_atom": -3.23, "static_dielectric_constant": 17.845, "refractive_index": 2.11, "tauc_gap_ev": 4.609, "bulk_modulus_gpa": 80.677, "shear_modulus_gpa": 38.948, "electronic_dielectric_constant": 4.278, "hse06_gap_between_levels_at_gamma_ev": 4.692, "failures": [], "structure_from_the_learned_potential": {"cubic_cell_side_angstrom": 11.051, "positions_angstrom": {"O": [[6.641, 6.503, 8.344], [9.66, 8.857, 1.475], [3.704, 6.408, 7.552], [3.022, 11.03, 6.911], [3.689, 8.842, 1.573], [10.162, 5.88, 0.591], [0.18, 9.943, 9.334], [0.461, 4.716, 5.302], [5.911, 4.722, 4.176], [6.845, 8.998, 1.236], [0.778, 3.125, 0.049], [6.785, 3.344, 9.327], [2.777, 5.816, 2.473], [8.91, 1.506, 5.543], [10.058, 10.219, 6.735], [5.663, 9.764, 4.01], [5.536, 7.222, 2.462], [1.677, 4.595, 8.709], [3.539, 2.141, 5.579], [4.451, 9.192, 6.481], [8.065, 7.287, 10.545], [9.409, 3.118, 1.657], [5.497, 6.402, 0.131], [5.161, 0.33, 1.709], [5.262, 4.051, 6.635], [10.209, 5.308, 8.835], [0.863, 1.114, 5.63], [0.573, 7.538, 10.148], [5.518, 9.034, 9.256], [9.421, 0.92, 8.451], [9.353, 8.91, 4.346], [10.928, 6.648, 3.231], [5.677, 1.735, 4.152], [9.083, 4.124, 4.223], [7.265, 7.199, 5.459], [3.623, 1.99, 8.409], [7.944, 4.505, 6.892], [4.64, 6.976, 4.951], [10.327, 0.438, 0.575], [10.509, 1.436, 3.218], [0.721, 9.726, 3.203], [3.224, 10.926, 3.937], [0.692, 4.277, 2.595], [1.957, 7.282, 4.954], [5.422, 0.813, 9.886], [0.839, 1.779, 8.095], [5.687, 0.507, 6.975], [9.309, 3.163, 10.114], [8.177, 9.817, 9.974], [10.207, 3.216, 7.097], [1.682, 1.677, 2.088], [7.634, 9.291, 7.469], [7.172, 2.819, 2.366], [3.961, 3.248, 2.774], [7.741, 4.995, 0.892], [5.756, 3.089, 0.518], [4.599, 4.462, 9.163], [1.964, 8.387, 7.53], [3.38, 2.468, 0.149], [2.923, 5.18, 0.075], [8.067, 0.195, 2.745], [3.035, 4.703, 4.857], [9.399, 7.989, 8.482], [3.076, 7.432, 10.05], [2.96, 10.215, 9.615], [9.815, 6.492, 6.167], [8.003, 6.526, 2.826], [7.767, 1.223, 0.25]], "Ta": [[4.709, 2.515, 9.942], [5.407, 2.128, 2.292], [7.128, 8.266, 8.981], [9.544, 10.097, 8.617], [1.536, 5.65, 4.058], [5.299, 9.565, 2.236], [3.437, 7.679, 6.187], [3.106, 5.605, 9.204], [10.31, 1.204, 6.723], [7.065, 6.769, 1.116], [6.436, 4.626, 7.946], [7.794, 3.044, 0.184], [1.816, 8.841, 9.278], [10.966, 1.952, 1.344], [10.0, 6.716, 9.955], [9.671, 4.662, 5.933]], "Ti": [[10.469, 8.504, 3.025], [4.494, 3.677, 4.945], [2.452, 1.616, 7.022], [6.221, 6.477, 4.171]], "Zr": [[9.632, 5.16, 2.348], [4.714, 0.121, 5.314], [8.58, 1.892, 3.581], [8.489, 10.452, 0.976], [4.616, 10.743, 8.408], [8.819, 8.208, 6.079], [11.035, 3.386, 9.125], [2.389, 3.783, 1.468], [3.782, 6.893, 1.077], [1.403, 0.425, 3.733]]}}, "structure_relaxed_by_dft": {"cubic_cell_side_angstrom": 10.998, "positions_angstrom": {"O": [[6.6, 6.426, 8.306], [9.584, 8.745, 1.425], [3.756, 6.379, 7.498], [2.987, 10.99, 6.881], [3.626, 8.794, 1.597], [10.169, 5.791, 0.565], [0.16, 9.91, 9.275], [0.49, 4.625, 5.272], [5.909, 4.736, 4.146], [6.798, 8.948, 1.237], [0.868, 3.056, 0.025], [6.77, 3.246, 9.247], [2.681, 5.8, 2.42], [8.818, 1.55, 5.507], [9.987, 10.176, 6.696], [5.658, 9.753, 4.041], [5.494, 7.222, 2.456], [1.7, 4.581, 8.625], [3.447, 2.163, 5.572], [4.455, 9.185, 6.513], [8.034, 7.219, 10.487], [9.339, 3.083, 1.663], [5.481, 6.345, 0.143], [5.2, 0.297, 1.693], [5.268, 3.947, 6.552], [10.179, 5.308, 8.757], [0.827, 1.097, 5.615], [0.59, 7.518, 10.151], [5.471, 8.96, 9.219], [9.294, 0.932, 8.405], [9.283, 8.872, 4.298], [10.872, 6.603, 3.222], [5.504, 1.823, 4.049], [9.021, 4.123, 4.186], [7.258, 7.133, 5.496], [3.497, 1.99, 8.484], [7.936, 4.496, 6.848], [4.633, 7.025, 4.903], [10.281, 0.397, 0.587], [10.443, 1.44, 3.201], [0.701, 9.669, 3.134], [3.183, 10.822, 3.92], [0.66, 4.215, 2.582], [1.929, 7.272, 4.962], [5.487, 0.809, 9.78], [0.781, 1.728, 8.073], [5.623, 0.593, 6.938], [9.316, 3.183, 10.09], [8.109, 9.74, 9.945], [10.171, 3.211, 7.077], [1.672, 1.665, 2.096], [7.588, 9.263, 7.445], [7.053, 2.732, 2.281], [3.896, 3.336, 2.805], [7.759, 4.988, 0.935], [5.771, 3.249, 0.446], [4.607, 4.401, 9.076], [1.97, 8.343, 7.531], [3.654, 2.274, 0.455], [2.993, 5.067, 0.045], [8.048, 0.159, 2.762], [3.072, 4.733, 4.821], [9.345, 7.95, 8.434], [3.086, 7.386, 10.02], [2.956, 10.199, 9.599], [9.836, 6.484, 6.121], [7.953, 6.545, 2.845], [7.745, 1.216, 0.232]], "Ta": [[4.73, 2.469, 9.882], [5.224, 2.165, 2.08], [7.083, 8.186, 8.935], [9.446, 10.063, 8.587], [1.548, 5.634, 4.072], [5.249, 9.496, 2.277], [3.441, 7.671, 6.168], [3.134, 5.576, 9.138], [10.211, 1.208, 6.689], [7.031, 6.775, 1.132], [6.405, 4.551, 7.878], [7.769, 3.044, 0.194], [1.798, 8.826, 9.272], [10.904, 1.934, 1.33], [9.962, 6.689, 9.921], [9.649, 4.652, 5.895]], "Ti": [[10.401, 8.442, 2.988], [4.505, 3.616, 4.844], [2.388, 1.615, 7.004], [6.234, 6.476, 4.164]], "Zr": [[9.583, 5.134, 2.341], [4.683, 0.21, 5.252], [8.483, 1.901, 3.543], [8.425, 10.388, 0.982], [4.585, 10.653, 8.334], [8.814, 8.186, 6.062], [0.008, 3.394, 9.075], [2.353, 3.763, 1.479], [3.746, 6.862, 1.063], [1.362, 0.411, 3.72]]}}, "run_times": ["melt and quench on the learned potential PET-MAD-S 1.6 (with VASP's single points, to correct its pressure), 6 runs (98 to 102 atoms): 5,520 to 7,602 s each on 4 vCPUs (AMD EPYC).", "r²SCAN+rVV10 relaxation in VASP, 6 runs (98 to 102 atoms): 397 to 1,323 s each on 16 vCPUs (AMD EPYC, Intel Xeon).", "r²SCAN response to a field in VASP, 4 runs (98 to 102 atoms): 1,607 to 2,631 s each on 16 vCPUs (AMD EPYC).", "r²SCAN+rVV10 force constants in VASP, 4 runs (98 to 102 atoms): 712 to 966 s each on 16 vCPUs (AMD EPYC, Intel Xeon).", "r²SCAN+rVV10 elastic constants in VASP, 5 runs (98 to 102 atoms): 1,263 to 1,555 s each on 16 vCPUs (AMD EPYC, Intel Xeon).", "HSE06 levels in VASP, 4 runs (98 to 102 atoms): 168 to 308 s each on 16 vCPUs (AMD EPYC, Intel Xeon).", "r²SCAN optical spectrum in VASP, 4 runs (98 to 102 atoms): 685 to 1,333 s each on 16 vCPUs (AMD EPYC, Intel Xeon).", "r²SCAN+rVV10 elastic constants in VASP, with no result: 1,110 s on 16 vCPUs (AMD EPYC)."]}